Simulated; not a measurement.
{"formula": "Pd3Pt4Zn", "space_group": "C2/m", "property": "Bader charges", "method": {"name": "r²SCAN, with Bader's analysis of the density", "program": "our DFT code", "known_error": "In our tests on over 100 crystals, our DFT code's and VASP's mean charges of an element differed by 0.01 e in the median, and by about 0.3 e at most, in perchlorates, where our DFT code's match a calculation with all the electrons."}, "notes": ["Sites are numbered by element in the order of the structure's list, and are given only where an element's atoms differ by 0.05 e or more.", "A Bader charge is not an oxidation state: in a salt it's usually smaller, and in an alloy it also counts how the atoms share the space.", "Our own script averages the atoms' charges, and gives any maximum of the density on a bond between two like atoms of a non-metal or metalloid to those atoms.", "Electrons between the atoms, as in an electride, count as an atom's unless the density has a maximum there.", "The values leave out spin–orbit coupling."], "structure": {"cell": {"a": 18.791, "b": 2.762, "c": 4.731, "beta": 103.83}, "sites": [["Pd", "2a", 0, 0, 0], ["Pd", "4i", 0.251, 0, 0.2516], ["Pt", "4i", 0.1202, 0, 0.4692], ["Pt", "4i", 0.3759, 0, 0.0276], ["Zn", "2d", 0, 0.5, 0.5]], "relaxed_in": "r²SCAN", "starting_structure": "a calculated one from the Alexandria database"}, "values": {"mean_charges_e": {"Pd": 0.04, "Pt": -0.2, "Zn": 0.69}, "charges_of_unlike_sites_e": {"Pd1": -0.05, "Pd2": 0.08, "Pt1": -0.24, "Pt2": -0.16}, "mean_basin_volumes_Å3": {"Pd": 14.5, "Pt": 16.3, "Zn": 10.5}}, "ground_state": {"method": "r²SCAN", "program": "our DFT code", "energy_above_hull_meV_per_atom": 19, "magnetic_order": "none"}, "run_times": {"this_property": ["Our DFT code, r²SCAN single point with Bader charges (8 atoms, 784 k-points): 17 s on 16 vCPUs (AMD EPYC)."]}}